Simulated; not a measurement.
{"formula": "Cs4SnGe3Cl12", "space_group": "Im-3m", "property": "spin–orbit splittings at the band edges", "method": {"name": "r²SCAN with spin–orbit coupling", "program": "dft", "known_error": "In our tests on 11 semiconductors with no atom heavier than tellurium, r²SCAN's split-off energies were typically 5% under the measured ones (in Carrier and Wei, arXiv:cond-mat/0403409), while its gaps are usually too narrow, and its spin splittings have had only one test against measurement (Sakano et al., arXiv:1205.3005)."}, "notes": ["The bands, and so the gap, were made self-consistent with spin–orbit coupling, with no atom moved.", "The crystal has an inversion, which with time reversal keeps every level twofold, so no band's spins are split.", "The remaining notes are on the crystal's structure and ground state.", "With spin–orbit coupling a gap in r²SCAN+rVV10 is usually too narrow, so it needn't be nearer the real one than the gap without."], "caution": "The crystal's structure or ground state is in some doubt; see the notes after the results.", "values": {"r²SCAN_gap_without_the_coupling_eV": 0.8, "r²SCAN_gap_with_the_coupling_eV": 0.61, "valence_top_at": "H", "conduction_bottom_at": "H", "valence_spin_splitting_meV": 0, "valence_spin_splitting_coefficient_α_eV_Å": 0, "conduction_split_off_energy_eV": 0.27, "conduction_spin_splitting_meV": 0, "conduction_spin_splitting_coefficient_α_eV_Å": 0}, "structure": {"cell": {"a": 10.613}, "sites": [["Cs", "8c", 0.25, 0.25, 0.25], ["Sn", "2a", 0, 0, 0], ["Ge", "6b", 0, 0.5, 0.5], ["Cl", "12d", 0.25, 0, 0.5], ["Cl", "12e", 0.2571, 0, 0]], "relaxed_in": "r²SCAN+rVV10", "starting_structure": "a calculated one from the Alexandria database"}, "ground_state": {"method": "r²SCAN+rVV10", "program": "dft", "energy_above_hull_meV_per_atom": 41, "magnetic_order": "none"}, "notes_on_the_results": {"notes": ["Without the coupling, the conduction edge at H is a threefold level. With it, the edge there is twofold, counting spins, and a fourfold level lies 269 meV higher, which is the split-off energy.", "Without the coupling, the valence edge isn't a threefold level that lies clear of the other bands, so it gets no split-off energy.", "The remaining notes are on the crystal's structure and ground state.", "At its size, the gap in r²SCAN+rVV10 is typically 20 to 40% too narrow, by our tests, and can be under half the real one."]}, "run_times": {"this_property": ["r²SCAN single point, 2 runs (20 atoms): 16 s (3×3×3 k-mesh) and 24 s (4×4×4 k-mesh) on 4 vCPUs (Intel Xeon).", "r²SCAN single point with band energies (20 atoms, 32 k-points, bands at 19 k-points): 14 s on 16 vCPUs (Intel Xeon).", "r²SCAN single point with band energies (20 atoms, 32 k-points, bands at 2 k-points): 16 s on 4 vCPUs (Intel Xeon).", "r²SCAN+SOC single point with band energies (20 atoms, 3×3×3 k-mesh, with a search for the band edges over many further k-points): 32 s on 16 vCPUs (Intel Xeon).", "Together these used 16 vCPU-minutes."]}}